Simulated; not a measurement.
{"formula": "AgCuGa2Se4", "space_group": "I-4", "property": "point defect", "of": {"defect": "Ag on Cu's site"}, "method": {"name": "HSE06 supercell at one k-point, with the atoms held where r²SCAN left them after a search in PBEsol, and corrected for its size", "program": "VASP 6.6.1, with our DFT code for the band gap and the permittivities, and pydefect 0.10.1 for the correction"}, "notes": ["Charges from +2 to −2 were calculated, in a supercell of 48 atoms whose images lie 10.7 Å apart. There, at one mean-value k-point, away from Γ, VASP relaxed 15 defect structures with PBEsol, and then, with r²SCAN, the best at each charge that the defect held. A relaxation stops, often at its first step in the second functional, once it is predicted to gain under 4 meV more in the first or 8 meV in the second, and that gain is counted. One that runs out of steps may have up to 50 meV left. The size correction (after Kumagai and Oba) uses a static permittivity of 11.4 to 11.9 by axis.", "VASP then ran HSE06 on one of the defect's structures and on the perfect cell, with the atoms held. Those are the states that were stable in r²SCAN or might become so, with any other spin that lay lowest in PBEsol but that neither of the two could hold, and the hybrid hasn't tested any other charge. The valence-band top is the perfect cell's highest level, moved by r²SCAN's step from its k-point to the true top, and the gap of 1.3 eV is HSE06's by our DFT code.", "Where Ag has a partly filled d or f shell, its levels are less sure, since its structures and spins come from semilocal functionals, and a hybrid too can misplace such a shell.", "An electron that might trap itself beside it wasn't sought. Only the nearest neighbours are listed, so longer bonds may be left out.", "The remaining notes are on the crystal's structure and ground state.", "r²SCAN puts Cu's and Ag's filled d levels too high, so such a compound's gap is typically 0.6 to 1.1 eV too narrow, and can close."], "values": {"host_band_gap_eV": 1.31, "stable_charges": [0], "transition_levels": []}, "structure": {"cell": {"a": 5.785, "c": 11.144}, "sites": [["Ag", "2a", 0, 0, 0], ["Cu", "2c", 0, 0.5, 0.25], ["Ga", "2b", 0, 0, 0.5], ["Ga", "2d", 0, 0.5, 0.75], ["Se", "8g", 0.2352, 0.2361, 0.3682]], "relaxed_in": "r²SCAN", "starting_structure": "a calculated one from the Materials Project"}, "ground_state": {"method": "r²SCAN", "program": "our DFT code", "energy_above_hull_meV_per_atom": 11, "magnetic_order": "none"}, "notes_on_the_results": {"notes": ["The defect is neutral at every Fermi level, with no level found in the gap. No positive state was found to be stable in the gap. No negative state was found to be stable in the gap.", "Counting from the valence-band top, the study from r²SCAN's energies, in the same gap, has no level in the gap.", "At a charge of 0, it has 4 Se at 2.60 Å, where Cu had 4 Se at 2.43 Å."], "on_the_method": {"known_error": "This sort of defect wasn't checked systematically, but donors' levels deeper than 0.1 eV were 0.3 eV from measured ones on average, and anion vacancies' 0.5 eV."}}, "run_times": {"this_property": ["Our DFT code, r²SCAN single point (8 atoms, 4×4×4 k-mesh): 13 s on 4 vCPUs (Intel Xeon).", "Our DFT code, HSE06 single point with band energies (8 atoms, 75 k-points, bands at 1 k-point): 63 s on 16 vCPUs (Intel Xeon).", "Our DFT code, r²SCAN single point with band energies (8 atoms, 5×5×5 k-mesh, bands at 4 k-points): 13 s on 4 vCPUs (Intel Xeon).", "Our DFT code, r²SCAN DFPT Γ-point phonons, permittivity and Born charges with their ground state (8 atoms, 200 k-points, further k-points of its own for the field's response): 2.5 min on 16 vCPUs (AMD EPYC).", "pydefect, finite-size charge corrections, 12 runs: 1 to 2 s each on 4 vCPUs (AMD EPYC), summing to 21 s.", "Its runs, timed or not, include those on the perfect crystal, and the semilocal search for the defect's structures."]}}